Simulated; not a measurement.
{"formula": "MnFeSbO6", "space_group": "P4_2nm", "property": "band gap", "method": {"name": "HSE06, without phonons or spin–orbit coupling, but for the values that name the coupling", "program": "dft", "known_error": "In our tests on 44 magnetic insulators of 3d metals, HSE06 missed the measured gap, mostly an edge of absorption, by 0.7 eV on average, and was usually too wide."}, "notes": ["Whether the gap is direct is judged in the zone of the magnetic cell, which is twice as large as the crystal's primitive cell and folds its bands.", "Excitations within a partly filled d shell can absorb light far below this gap.", "That is with the moments along c, and is only an estimate, since a magnet's band edges may be other states in the two methods.", "The remaining notes are on the crystal's structure and ground state.", "r²SCAN+U can choose the wrong magnetic order, or give one to a crystal that really has none."], "structure": {"cell": {"a": 4.563, "c": 9.05}, "sites": [["Mn", "2a", 0, 0, 0], ["Fe", "2a", 0, 0, 0.3322], ["Sb", "2a", 0, 0, 0.6654], ["O", "4c", 0.192, 0.192, 0.1604], ["O", "4c", 0.1896, 0.1896, 0.8381], ["O", "4c", 0.2028, 0.2028, 0.501]], "relaxed_in": "r²SCAN+U (U = 1.7 eV on Mn and 2.5 eV on Fe)", "starting_structure": "a guess, made by putting other elements into another crystal's structure, and relaxing or resizing it with learned potentials"}, "values": {"band_gap_eV": 2.97, "gap_type": "indirect", "least_direct_gap_eV": 3.12, "band_gap_with_spin_orbit_eV": 2.97, "sizes_of_the_largest_moments_within_atomic_spheres_μB": {"Fe": 4.05, "Mn": 2.67}}, "ground_state": {"method": "r²SCAN+U", "program": "dft", "energy_above_hull_meV_per_atom": 8, "band_gap_eV": 1.81, "band_gap_with_spin_orbit_eV": 1.8, "magnetic_order": "antiferromagnetic"}, "notes_on_the_results": {"notes": ["Spin–orbit coupling doesn't change the gap in r²SCAN+U on this structure, and so is taken not to change HSE06's."]}, "run_times": {"this_property": ["HSE06 single point with band energies (36 atoms, 20 k-points, bands at 10 k-points, spin-polarised): 2.2 min on 16 vCPUs (AMD EPYC)."]}}